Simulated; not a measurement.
{"formula": "Co2P2O7", "space_group": "P-1", "property": "electric field gradients and quadrupole couplings", "method": {"name": "r²SCAN+U (U = 2.3 eV on Co)", "program": "dft", "known_error": "In our tests on 74 crystals, none a known magnet or with a U, 83 quadrupole couplings lay typically 10% from the measured ones, but small ones can be far off, and in four salts with nearly degenerate d orbitals Fe's Mössbauer splittings were mostly 1.6 to 3 times too large."}, "notes": ["The gradients are for atoms at rest. Vzz is the tensor's principal value of largest size. A coupling is the size of eQVzz/h, for the isotope's tabulated quadrupole moment Q (Stone, IAEA, INDC(NDS)-0833, 2021). A site's number counts its element's sites in the structure's order.", "The gradients are those of the magnetic state, whose order, uneven filling of the orbitals or slight distortion can give a site a gradient or an asymmetry that the structure's symmetry forbids. Where it makes a site's atoms differ, the largest is given. An NQR line leaves out the hyperfine field of that order, which would split it.", "The remaining notes are on the crystal's structure and ground state.", "The crystal's structure is within 0.1 Å of space group C2/m.", "In our tests on oxides, the gap in r²SCAN with a U missed measured ones by 0.5 eV on average, and was about as often too wide as too narrow.", "r²SCAN+U can choose the wrong magnetic order, or give one to a crystal that really has none."], "caution": "The crystal's structure or ground state is in some doubt; see the notes after the results.", "structure": {"cell": {"a": 4.496, "b": 5.278, "c": 5.306, "alpha": 103.89, "beta": 97.86, "gamma": 98.05}, "sites": [["Co", "2i", 0.4953, 0.3082, 0.6871], ["P", "2i", 0.0926, 0.7794, 0.7838], ["O", "1a", 0, 0, 0], ["O", "2i", 0.2126, 0.379, 0.376], ["O", "2i", 0.2757, 0.6173, 0.9258], ["O", "2i", 0.2803, 0.9233, 0.6241]], "relaxed_in": "r²SCAN+U (U = 2.3 eV on Co)", "starting_structure": "a calculated one from the Materials Project"}, "values": {"sites": {"Co": {"Vzz_1e21_V_per_m2": 9.23, "asymmetry": 0.53, "Vzz_axis": "at 61° to its shortest bond (to O)", "isotope": "59Co", "quadrupole_coupling_size_MHz": 93.8, "highest_NQR_line_MHz": 19.5}, "P": {"Vzz_1e21_V_per_m2": 6.59, "asymmetry": 0.06}, "O1": {"Vzz_1e21_V_per_m2": 15.6, "asymmetry": 0.07, "isotope": "17O", "quadrupole_coupling_size_MHz": 9.63, "highest_NQR_line_MHz": 2.89}, "O2": {"Vzz_1e21_V_per_m2": 9.56, "asymmetry": 0.64, "isotope": "17O", "quadrupole_coupling_size_MHz": 5.92, "highest_NQR_line_MHz": 1.66}, "O3": {"Vzz_1e21_V_per_m2": 9.16, "asymmetry": 0.74, "isotope": "17O", "quadrupole_coupling_size_MHz": 5.67, "highest_NQR_line_MHz": 1.57}, "O4": {"Vzz_1e21_V_per_m2": 9.17, "asymmetry": 0.64, "isotope": "17O", "quadrupole_coupling_size_MHz": 5.68, "highest_NQR_line_MHz": 1.59}}}, "ground_state": {"method": "r²SCAN+U", "program": "dft", "energy_above_hull_meV_per_atom": 8, "magnetic_order": "antiferromagnetic"}, "notes_on_the_results": {"notes": ["By Löwdin's projections, Co's d orbitals hold 7.19 electrons, and dxy + dx²−y² − (dxz + dyz)/2 − dz² is +0.25, with z along the axis of Vzz. These counts move charge from anions to cations, so they compare only between sites with like neighbours, and to about 0.03 electron. A positive imbalance makes Vzz more positive, but uneven p orbitals, which aren't counted, often outweigh it.", "The remaining notes are on the crystal's structure and ground state.", "The crystal lies 8 meV per atom above another structure of this formula, a measured one (COD 2006658) in space group P2_1/c.", "The electrons with a U may settle in several states, and this is the lowest that a search found in this cell."]}, "run_times": {"this_property": ["r²SCAN+U single point with electric field gradients (22 atoms, 216 k-points, spin-polarised): 38 s on 16 vCPUs (AMD EPYC).", "r²SCAN+U single point (22 atoms, 216 k-points, spin-polarised): 52 s on 16 vCPUs (AMD EPYC).", "Together these used 24 vCPU-minutes."]}}